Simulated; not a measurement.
{"formula": "HfTi3Ru4", "space_group": "Pmmm", "property": "optical response and colour of a metal", "method": {"name": "r²SCAN", "program": "dft", "known_error": "In our tests on 21 metals, its reflectance near 633 nm missed the measured one by 4 percentage points in the median, but by 19 to 28 in copper, TiN and AuAl₂, and in an earlier test by 38 in VN."}, "notes": ["The spectrum is that of independent particles, without local fields or spin–orbit coupling. The free electrons' damping isn't calculated, but taken as 0.1 eV. The transitions between bands are smeared by 0.1 eV, and their lifetimes, which would smooth peaks and dips, are left out.", "A reflectance is a flat surface's at normal incidence, and the colour is that of its mirror reflection in daylight. They and ε are means over polarisations. The film is free-standing and has that mean ε, and the sunlight is AM1.5G. The sphere is far smaller than the wavelength, and a value for a range is a mean over photon energy.", "The lowest plasmon is taken as the first energy at which ε₁ rises through zero with an ε₂ under 2, or under 5 if that zero is sharp. The strongest peak of energy loss can lie far higher. Over 8 eV ε₁ often grazes zero, so the plasmon can be many eV wide, and another zero could have counted. Its energy hasn't been tested against measurement."], "values": {"unscreened_plasma_energy_of_free_electrons_eV": 4.56, "least_unscreened_plasma_energy_over_polarisations_eV": 4.46, "polarisation_of_plasmon_and_onset": "none, as they are those of the mean ε", "lowest_plasmon_eV": 10.62, "interband_onset_eV": null, "reflectance_percent": {"450 nm": 59, "550 nm": 58, "633 nm": 58, "650 nm": 58}, "permittivity_at_633_nm": {"ε1": 21, "ε2": 36}, "interband_ε2": {"0.5 eV": 14, "0.75 eV": 19, "1 eV": 18, "1.25 eV": 18, "1.5 eV": 19, "2 eV": 36, "3 eV": 26, "5 eV": 15}, "colour_CIELAB": {"L*": 81, "a*": 0, "b*": 0, "C*": 0}, "sunlight_absorbed_by_an_opaque_piece_percent": 44, "daylight_through_a_10_nm_film_percent": 11, "width_of_hyperbolic_range_eV": 0.0, "absorption_of_a_small_sphere_in_water_um2_per_um3": {"400 to 700 nm": 7.2, "700 to 1350 nm": 3.1}, "mean_interband_ε2_from_800_to_2500_nm": 18}, "structure": {"cell": {"a": 3.113, "b": 4.405, "c": 8.784}, "sites": [["Hf", "1a", 0, 0, 0], ["Ti", "1c", 0, 0, 0.5], ["Ti", "2r", 0, 0.5, 0.2556], ["Ru", "1f", 0.5, 0.5, 0], ["Ru", "1h", 0.5, 0.5, 0.5], ["Ru", "2s", 0.5, 0, 0.2581]], "relaxed_in": "r²SCAN", "starting_structure": "a calculated one from the Alexandria database"}, "ground_state": {"method": "r²SCAN", "program": "dft", "energy_above_hull_meV_per_atom": 26, "magnetic_order": "none"}, "notes_on_the_results": {"notes": ["The free electrons' plasma energy is 4.56 eV (4.6 along a, 4.6 along b and 4.5 along c). The mean ε₁ first rises through zero at 0.79 eV, but with an ε₂ of 22 that is too damped to count as a plasmon. The lowest zero that is sharp, or has little loss, is the plasmon at 10.62 eV.", "Up to 8 eV, the mean ε₂ of the transitions between bands has a local peak of 35 at 2.1 eV. It is already over 1 at 0.3 eV, the lowest energy that is looked at, so no onset is given. A clear window, in which it stays under 1 just above the plasmon, is looked for only where the plasmon lies under 5 eV.", "Between 0.5 and 5 eV, a small sphere of it in water absorbs with its most prominent peak at 0.84 eV, where its cross-section for each volume is 3.9 μm² per μm³ and ε is 3.1 + 19i for the polarisation that absorbs most. By 5 eV that cross-section has risen further, to 34. The sphere's plasmon needs ε₁ near −3.5 and a small ε₂.", "From 2.84 eV to 3.49 eV, ε₁ is negative for one polarisation and positive for another, and that is the widest of several such stretches. But to count as hyperbolic it has to be larger in size than ε₂ in both, and no such range is 0.05 eV wide. Within that stretch it comes nearest at 3.35 eV, where ε is 1.1 + 26i along a, −0.89 + 23i along b and −0.79 + 24i along c."]}, "run_times": {"this_property": ["r²SCAN single point with independent-particle optics (8 atoms, 512 k-points, 143 bands, k·p interpolation between the k-points): 2.1 min on 4 vCPUs (AMD EPYC)."]}}